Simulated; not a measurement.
{"fragment": "CH2CNH", "formula": "C2H3N", "face": "NiSi(010)", "about": "Part of a network of reactions for the thermal atomic layer deposition of NiSi on itself. The slab was cut from the crystal at rev-vdW-DF2's lattice (a = 5.156, b = 3.364, c = 5.600 Å), and is 6.7 Å thick, with its lowest 40% of atoms held and Ni and Si outermost. In rev-vdW-DF2 its surface energy is 16% above that of the lowest face that was tried, (111), at chemical potentials midway between those of the film's equilibria with its two neighbouring solids. In rev-vdW-DF2's tests of this slab with Cl, CO and an adatom, a finer k-mesh than the energies' moved an energy of adsorption by up to 0.01 eV (0.9%), a wider cell (where the site was the same) by 0.05 eV (3.9%), and more held layers by 0.03 eV (2.3%), where the percentages are of those energies' mean size. Large adsorbates in the wide cell also shift the top atoms sideways, by up to 0.5 Å, which those tests don't cover. ", "method": "Plane-wave PAW DFT. rev-vdW-DF2 made the structures and vibrations, from starts that learned potentials proposed, and r²SCAN+rVV10, optB88-vdW and RPBE are single points on those structures. optB88-vdW is close kin to rev-vdW-DF2, so their agreement shows little, and RPBE has no dispersion, so it binds large fragments too weakly. A star marks what is adsorbed. Each fragment is alone in its cell on a clean face, where a film that grows is crowded and rough. Energies are electronic, with no zero-point energy unless they say so. The slab is Ni40Si40, with its lowest 32 atoms held, in a cell of 1.16 nm² by 22.5 Å, with a dipole correction. Its k-mesh is 2×2 shifted for structures and 3×3 shifted for energies, which are extrapolated from a Gaussian smearing of 0.2 eV. Each energy had a search for lower electronic states. rev-vdW-DF2's also tested for a magnet, and the other methods have spin only where it found one. Free molecules and solids were relaxed in rev-vdW-DF2 too, in cells and meshes of their own, and each method has one cutoff for them and the slab. Atoms count as bonded within 1.22 times the sum of their covalent radii plus 0.1 Å, and hollows of different stacking aren't told apart. Wavenumbers are with the slab held still, so by the reduced mass the stretch of a bond to one of its atoms is too low, by up to about half where that atom is much the lighter.", "search": "The learned potential PET-MAD relaxed 112 starts, which were made by docking it at random sites. It then tried 64 changes to the lowest. Another learned potential relaxed 144 more starts. DFT relaxed 5 of the proposed structures.", "known_errors": ["Against 9 binding energies of H, O and small molecules on Ru, Rh and Ir, derived from measurements, the mean absolute error was 0.33 eV (29% of the mean size) in rev-vdW-DF2, 0.49 (43%) in r²SCAN+rVV10, 0.33 (29%) in optB88-vdW and 0.29 (25%) in RPBE. In rev-vdW-DF2, all of them were too strong. RPBE's error is mostly that of NH₃ and two alkanes, which it binds too weakly or not at all. In rev-vdW-DF2, 7 differences between them of over 0.2 eV (0.61 on average) were 25% off, and 100% had the right sign. So rev-vdW-DF2 missed our pass mark (0.2 eV and 25%, with differences under 50% off and 85% right in sign). Trends between faces are barely tested. No measured case had a halogen, a precursor or a large ligand, or was on Mo or a compound.", "A random 75 early fragments were searched again, about three times as hard and from another seed. In rev-vdW-DF2 that found a state over 0.1 eV lower (3% of a mean formation energy) in 6 of them, by at most 0.8 eV. The larger ones among them had had about 50 to 65 starts on PET-MAD, where later ones have 112."], "adsorption_energy_eV": {"reaction": "CH2CNH(g) → CH2CNH*", "rev-vdW-DF2": -2.85, "r²SCAN+rVV10": -3.26, "optB88-vdW": -2.8, "RPBE": -1.92, "range": "1.34 eV, 49% of their mean size (0.46 eV without RPBE)", "signs": "agree"}, "formation_energy_eV": {"reaction": "2 CH4(g) + NH3(g) → CH2CNH* + 4 H2(g)", "rev-vdW-DF2": 1.45, "r²SCAN+rVV10": 1.52, "optB88-vdW": 1.43, "RPBE": 2.51, "range": "1.08 eV, 63% of their mean size (0.09 eV without RPBE)", "signs": "agree"}, "desorption": {"about": "Whole, by detailed balance with an ideal gas, assuming that every collision sticks with no barrier, on 15 sites a nm². It may react sooner. The adsorbate's atoms vibrate harmonically on a rigid slab, with imaginary modes and those under 50 cm⁻¹ raised to that, which understates the entropy of what is loosely bound.", "°C": [200, 300, 400], "rev-vdW-DF2_zero_point_change_on_adsorbing_eV": 0.1, "free_energy_of_adsorption_at_10_Pa_eV": {"rev-vdW-DF2": [-1.41, -1.12, -0.84], "r²SCAN+rVV10": [-1.81, -1.53, -1.24], "optB88-vdW": [-1.36, -1.07, -0.79], "RPBE": [-0.48, -0.19, 0.09]}, "log10_rate_constant_per_s": {"rev-vdW-DF2": [-10.9, -5.8, -2.2], "r²SCAN+rVV10": [-15.2, -9.4, -5.3], "optB88-vdW": [-10.4, -5.4, -1.9], "RPBE": [-1.0, 2.4, 4.7], "range": [14.2, 11.8, 10.0], "range_without_RPBE": [4.8, 4.0, 3.4]}}, "in_rev-vdW-DF2": {"bonded": "C to 1 Ni; C to 1 Ni and 1 Si; N to 1 Si", "bonds_to_the_slab_Å": {"C1–Ni(s)": [2.17], "C4–Si(s)": [1.9], "C4–Ni(s)": [2.23], "N5–Si(s)": [1.77]}, "own_bonds_Å": {"C1–H2": 1.09, "C1–H3": 1.09, "C1–C4": 1.4, "C4–N5": 1.38, "N5–H6": 1.02}, "bader_charge_e": -1.39, "bader_charges_e": {"C1": -0.13, "H2": 0.03, "H3": 0.05, "C4": -0.26, "N5": -1.46, "H6": 0.38}, "work_function_eV": {"clean": 5.01, "with_it": 4.57}, "d_band_centre_of_the_bonded_atoms_when_clean_eV": -1.77, "largest_move_of_a_slab_atom_Å": 0.26, "wavenumbers_cm-1": "171 196 281 310 386 453 506 681 694 836 962 1139 1269 1349 1452 3015 3111 3407", "poses_and_their_eV_above_it_on_the_structures_mesh": [["C to 1 Ni; C to 1 Ni and 1 Si; N to 1 Si", 0.0], ["C to 1 Si; N to 1 Ni and 1 Si", 0.25], ["C to 1 Si (×2); N to 1 Si", 0.27], ["C to 1 Si; N to 1 Si", 0.32], ["C to 1 Ni; C to 1 Si; N to 1 Si", 0.33]], "structure_Å": "C1 0.00 0.00 2.19; H2 0.08 0.87 2.85; H3 0.66 -0.84 2.41; C4 -1.16 -0.19 1.43; N5 -2.23 0.68 1.48; H6 -2.30 1.25 2.32; Ni(s) 0.56 0.32 0.12; Si(s) -0.99 -1.42 0.00; Si(s) -3.12 1.15 0.02"}, "run_times": ["a search for a fragment's poses with the learned potential PET-MAD (86 atoms): 557 s on 16 vCPUs (Intel Xeon).", "relaxations with a learned potential, and not DFT (86 atoms): 30 s on one shared H100.", "rev-vdW-DF2 relaxation of a slab, 6 runs (80 to 86 atoms): 40 to 186 s each on 16 vCPUs (AMD EPYC, Intel Xeon).", "rev-vdW-DF2 single point on a slab, with a search for lower electronic states, 3 runs (80 to 86 atoms): 25 to 855 s each on 16 vCPUs (AMD EPYC, Intel Xeon).", "r²SCAN+rVV10 single point on a slab, with a search for lower electronic states, 2 runs (80 to 86 atoms): 192 to 243 s each on 16 vCPUs (AMD EPYC, Intel Xeon).", "optB88-vdW single point on a slab, with a search for lower electronic states, 2 runs (80 to 86 atoms): 48 to 65 s each on 16 vCPUs (Intel Xeon).", "RPBE single point on a slab, with a search for lower electronic states, 2 runs (80 to 86 atoms): 28 to 54 s each on 16 vCPUs (AMD EPYC).", "rev-vdW-DF2 force constants of an adsorbate by finite differences in the DFT code (86 atoms): 722 s on 16 vCPUs (AMD EPYC)."]}